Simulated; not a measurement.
{"formula": "VMoGaC", "space_group": "P-3m1", "property": "electric field gradients and quadrupole couplings", "method": {"name": "r²SCAN", "program": "dft", "known_error": "In our tests on 74 crystals, 83 quadrupole couplings of various elements lay typically 10% from the measured ones, and within 25% four times in five, though small ones can be far off."}, "notes": ["The gradients are for atoms at rest. Vzz is the tensor's principal value of largest size. A coupling is the size of eQVzz/h, for the isotope's tabulated quadrupole moment Q (Stone, IAEA, INDC(NDS)-0833, 2021). A site's number counts its element's sites in the structure's order."], "caution": "Some of these results are doubtful; see the notes after them.", "values": {"sites": {"V": {"Vzz_1e21_V_per_m2": 1.01, "asymmetry": 0.0, "isotope": "51V", "quadrupole_coupling_size_MHz": 1.27, "highest_NQR_line_MHz": 0.271}, "Mo": {"Vzz_1e21_V_per_m2": 2.48, "asymmetry": 0.0, "isotope": "95Mo", "quadrupole_coupling_size_MHz": 1.32, "highest_NQR_line_MHz": 0.395}, "Ga": {"Vzz_1e21_V_per_m2": -13.0, "asymmetry": 0.0, "Vzz_axis": "along c", "isotope": "69Ga", "quadrupole_coupling_size_MHz": 53.7, "highest_NQR_line_MHz": 26.8}, "C1": {"Vzz_1e21_V_per_m2": 0.06, "asymmetry": 0.0}, "C2": {"Vzz_1e21_V_per_m2": -0.05, "asymmetry": 0.0}}}, "structure": {"cell": {"a": 2.975, "c": 13.021}, "sites": [["V", "2d", "1/3", "2/3", 0.0826], ["Mo", "2d", "1/3", "2/3", 0.4058], ["Ga", "2d", "1/3", "2/3", 0.7583], ["C", "1a", 0, 0, 0], ["C", "1b", 0, 0, 0.5]], "relaxed_in": "r²SCAN", "starting_structure": "a calculated one from the Open Quantum Materials Database"}, "ground_state": {"method": "r²SCAN", "program": "dft", "energy_above_hull_meV_per_atom": 53, "magnetic_order": "none"}, "notes_on_the_results": {"notes": ["By Löwdin's projections, Ga's p orbital along the axis of Vzz holds 0.98 electrons, and the two across it 0.65 each on average. These counts move charge from anions to cations, so they compare only between sites with like neighbours, and to about 0.03 electron. In our tests such counts followed large changes of a gradient, but not always those of about 10%.", "At V, Mo, C1 and C2, a coarser mesh of k-points may change the gradient by up to a quarter, or by 0.04 × 10²¹ V/m² where it is small."]}, "run_times": {"this_property": ["r²SCAN single point with electric field gradients (8 atoms, 4,500 k-points): 16 s on 16 vCPUs (Intel Xeon).", "r²SCAN single point with electric field gradients (8 atoms, 1,764 k-points): 35 s on 4 vCPUs (Intel Xeon).", "r²SCAN single point (8 atoms, 972 k-points): 18 s on 4 vCPUs (Intel Xeon).", "Together these used 7.8 vCPU-minutes."]}}